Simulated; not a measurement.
{"formula": "CoP", "space_group": "Pnma", "property": "relaxed structure and ground state", "method": {"name": "PBE+U (U = 3.32 eV on Co)", "program": "dft", "in_general": "The crystal is relaxed with density functional theory in a plane-wave PAW code, using PBE+U, with spin. That is PBE, a GGA functional, with Dudarev's U of 2.4 eV on V, 2.8 eV on Cr, 3.9 eV on Mn, 3.5 eV on Fe, 3.32 eV on Co, 6.2 eV on Ni, 4.38 eV on Mo and 6.2 eV on W. DFT starts from a learned potential's guess (PET-MAD or PET-OMat) where that lies near the starting structure, and from the starting structure too where the guess goes far. A few collinear magnetic orders are tried wherever a moment survives, and the relaxation keeps the starting symmetry unless such an order, or an order of the orbitals, lowers it. All this is at 0 K, for perfectly ordered crystals, without zero-point energy, spin–orbit coupling or long-range dispersion forces. Each U acts on the metal's d orbitals, made orthogonal to its neighbours' orbitals. The values are those that Wang et al. use (2021, Sci. Rep. 11, 15496), but we refitted V's, Cr's and Fe's to measured enthalpies, since theirs act on other orbitals and are too strong on these. With a U the d electrons can settle in several states. So where a magnetic ion's electrons have a choice of orbitals, or a magnet has little or no gap, the DFT code searches for the lowest state within the cell. Where its orbitals have less symmetry than the crystal, the atoms are free to follow.", "caveats": ["The U was chosen for oxides and halides, and favours moments. In our tests of r²SCAN+U the alloy FeAl, which has no magnetic order, got 2.7 μB on Fe."]}, "notes": ["The U was chosen for oxides and halides, and favours moments. In our tests of r²SCAN+U the alloy FeAl, which has no magnetic order, got 2.7 μB on Fe."], "caution": "Some of these results are doubtful; see the notes after them.", "values": {"volume_Å3_per_atom": 11.48, "density_g_per_cm3": 6.5, "band_gap_eV": 0.0, "magnetic_order": "ferromagnetic", "net_spin_moment_μB_per_formula_unit": 0.33, "largest_atomic_spin_moment_μB": 0.36}, "structure": {"cell": {"a": 5.053, "b": 3.258, "c": 5.577}, "sites": [["Co", "4c", -0.001, 0.25, 0.2014], ["P", "4c", 0.1909, 0.25, 0.5798]], "relaxed_in": "PBE+U (U = 3.32 eV on Co)", "starting_structure": "a measured one from the Crystallography Open Database", "before_relaxation": {"space_group": "Pnma", "cell": {"a": 5.076, "b": 3.281, "c": 5.599}, "sites": [["Co", "4c", 0.005, 0.25, 0.2], ["P", "4c", 0.19, 0.25, 0.57]]}}, "measured": ["Measured at an unlisted temperature: a = 5.076 Å, b = 3.281 Å and c = 5.599 Å (Wyckoff, Crystal Structures, volume 1, 1963; COD 9008928). The relaxed volume is 1.5% smaller. In the measured cell, the relaxed fractional coordinates put every atom within 0.06 Å of its measured place."], "notes_on_the_results": {"notes": ["Relaxed CoP: space group Pnma, 8 atoms in the primitive cell, 11.48 Å³ per atom, 6.50 g/cm³", "Neighbours: Co has 6 P at 2.21 to 2.36 Å and 4 Co (2 at 2.58 and 2 at 2.78 Å) [CoP₆ octahedron, angles 72 to 105°]. P has 6 Co at 2.21 to 2.36 Å.", "Formation energy: not given, since in PBE+U it is measured from an energy of Co fitted to oxides and halides, which may not hold here. In our tests in r²SCAN+U such fitted energies put FeS₂, MoS₂, VN, WC and NiAl 0.3 to 0.6 eV per atom above their measured enthalpies.", "Energy above competing phases: not given, for the same reason.", "Magnetism: ferromagnetic, with a net moment of 0.33 μB per formula unit (μ₀M = 0.167 T). The moments within atomic spheres, whose radii are about 0.4 of each atom's shortest bond and so grow with it, are Co 0.36 μB. DFT often gives a metal weak moments that the real one lacks, so these may not be real.", "This is the lowest state found from 14 collinear starts. On the structure relaxed from parallel spins, rougher runs with fewer k-points give the states these energies in meV per Co, by the share of Co–Co pairs that are opposed: parallel, 0; none at 2.58 Å, half at 2.78 Å and none at 5.58 Å, +9.1; none at 2.58 Å, half at 2.78 Å and all at 5.58 Å, +10.1; half at 2.58 Å, none at 2.78 Å and none at 5.58 Å, +15.8. With each relaxed and with the full k-points, the best other state lies 8.6 meV per Co higher. The list leaves out further states, from +17.6 up.", "Occupations of the d shells' natural orbitals, out of 1 for each spin, with U = 3.32 eV on Co: Co, majority 0.94, 0.91, 0.90, 0.75, 0.71 and minority 0.93, 0.88, 0.74, 0.66, 0.64.", "These electrons may settle in several states, and this is the lowest that a search found in this cell.", "Band gap (PBE+U): none, so it is a metal. Its electrons could fill whole bands, but these overlap the next by at least 1.71 eV. The density of states at the Fermi level, averaged over about 0.1 eV, is 0.28 per eV per atom. Its spin polarisation is 47%, in favour of the majority spin."], "on_the_method": {"caveats": ["Formation energy: not given, since in PBE+U it is measured from an energy of Co fitted to oxides and halides, which may not hold here. In our tests in r²SCAN+U such fitted energies put FeS₂, MoS₂, VN, WC and NiAl 0.3 to 0.6 eV per atom above their measured enthalpies."]}}, "run_times": {"this_calculation": ["PBE+U single point, 26 runs: from 3 s (8 atoms, 54 k-points, spin-polarised, light settings) to 26 s (8 atoms, 1,024 k-points, spin-polarised) on 4 vCPUs, summing to 4.8 min.", "PBE+U single point, 11 runs (16 atoms, spin-polarised): from 7 s (192 k-points, light settings) to 32 s (8×8×8 k-mesh) on 16 vCPUs, summing to 2.6 min.", "PBE+U search for the lowest filling of the orbitals, 3 runs (8 atoms, 45 k-points, spin-polarised, light settings): 3 to 94 s each on 4 vCPUs (Intel Xeon), summing to 1.8 min.", "PBE+U relaxation, 5 runs (spin-polarised): from 16 s (16 atoms, 200 k-points, 5 steps) to 55 s (16 atoms, 8×8×8 k-mesh, 4 steps) on 16 vCPUs, summing to 2.3 min.", "PBE+U single point with band energies (8 atoms, 1,024 k-points, bands at 386 k-points, spin-polarised): 71 s on 16 vCPUs (AMD EPYC).", "Together these used 2.1 vCPU-hours."]}}